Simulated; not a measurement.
{"formula": "Zr5Cr", "space_group": "P4/mmm", "property": "magnetocrystalline anisotropy and orbital moments", "method": {"name": "r²SCAN with spin–orbit coupling, in the projected form, by second variation, summed by tetrahedra", "program": "dft", "known_error": "On 20 ferromagnetic metals in our tests, given their measured structures and orders, it had the measured easy direction for 16 and the anisotropy constant within a factor of two for 10, but another order can reverse its sign. r²SCAN has no unique form for spins that can tilt. On 60 random magnets with small cells, in the DFT code but with smearing, older PAW data and coarser k-meshes, the spin–orbit part in its multicollinear form, which we trust less, differed from the projected form's by a median of 21%, and had the other sign for 6. In the projected form, second variation came within 10% of self-consistent runs for 56 of the 58 of those that had both."}, "notes": ["In the calculated order, spins are opposed in all of the Cr–Cr pairs at 3.32 Å and in none at 4.69 Å. The real crystal's pattern can be another.", "The anisotropy is for 0 K, and includes the dipolar energy. We haven't tested the orbital moments against measurements.", "An element's sites are numbered as they come in the structure.", "The remaining notes are on the crystal's structure and ground state.", "r²SCAN puts the magnetic metals Cr, Fe and Co too low in energy beside many of their compounds, so one that has been made can seem unstable, most of all where that element is among its competing phases.", "r²SCAN can give a metal moments that are too large, or that the real one lacks, and can choose the wrong order."], "structure": {"cell": {"a": 3.317, "c": 12.052}, "sites": [["Zr", "1a", 0, 0, 0], ["Zr", "2g", 0, 0, 0.3506], ["Zr", "2h", 0.5, 0.5, 0.1798], ["Cr", "1d", 0.5, 0.5, 0.5]], "relaxed_in": "r²SCAN", "starting_structure": "a calculated one from the Alexandria database"}, "values": {"anisotropy_constant_MJ_per_m3": 0.22, "anisotropy_energy_meV_per_magnetic_atom": 0.18, "easy_axis": "c", "direction_is_clear_of_the_k_point_error": true, "orbital_moments_μB": {"spins along c": {"Zr3": -0.005, "Cr": -0.031}, "spins along a": {"Zr3": -0.006, "Cr": -0.031}}}, "ground_state": {"method": "r²SCAN", "program": "dft", "energy_above_hull_meV_per_atom": 105, "magnetic_order": "antiferromagnetic"}, "notes_on_the_results": {"notes": ["Spin–orbit coupling is added to the collinear state by second variation. In r²SCAN the spin moments within atomic spheres are Zr3 ±0.15, Cr ±3.65 μB.", "The easy axis is c. Spins at right angles to it, along a, cost 0.183 meV per magnetic atom more, so K = 0.221 MJ/m³, to within about 0.006 from the k-points and how they are summed.", "In meV per magnetic atom, the energy along a less that along c is made of +0.146 from spin–orbit coupling in second variation with smearing, −0.003 from removing the smearing and +0.040 from the dipolar fields between the atoms (without a sample's shape). Half the change in each element's spin–orbit energy is Zr +0.178, Cr −0.035. That splits what two elements cause together equally between them, and would add up to the first part if second order were exact.", "Orbital moments are means over a site's atoms, projected on orthogonalised (Löwdin) atomic orbitals, in second variation, and positive where parallel to the atom's spin.", "The dipolar part is summed over the spin density of the run without spin–orbit coupling. It leaves out each atom's field on itself, taking an atom to be all the points that lie nearest to it. With touching spheres as the atoms, it would be +0.039 meV per magnetic atom, in place of +0.040.", "In its projected form, r²SCAN sees the spin density only along the direction that is being tested, so a tilt of the spins away from that direction has no exchange field.", "The finest k-mesh has 1,152 points. The directions' energies are summed on it by tetrahedra, which have no smearing but converge more slowly with the k-mesh. The density, the spin and orbital moments and the elements' shares have a Gaussian smearing of 0.1 eV. The PAW data and the cutoff, of 528 eV, are the defaults of the DFT code."]}, "run_times": {"this_property": ["r²SCAN single point (12 atoms, 144 k-points, spin-polarised): 32 s on 4 vCPUs (Intel Xeon).", "NumPy and SciPy, dipolar sum over the spin density: 8 s on 4 vCPUs (Intel Xeon).", "r²SCAN single point with force-theorem magnetic anisotropy, continued from the converged state (12 atoms, 144 k-points, 1,152-point k-mesh for the non-self-consistent bands, spin-polarised): 3.4 min on 4 vCPUs (Intel Xeon).", "Together these used 16 vCPU-minutes."]}}